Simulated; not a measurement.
{"formula": "RbPbAsO4", "space_group": "P2_1/m", "property": "spin–orbit splittings at the band edges", "method": {"name": "r²SCAN with spin–orbit coupling", "program": "dft", "known_error": "In our tests on 11 semiconductors with no atom heavier than tellurium, r²SCAN's split-off energies were typically 5% under the measured ones (in Carrier and Wei, arXiv:cond-mat/0403409), while its gaps are usually too narrow, and its spin splittings have had only one test against measurement (Sakano et al., arXiv:1205.3005)."}, "notes": ["The bands, and so the gap, were made self-consistent with spin–orbit coupling, with no atom moved.", "The crystal has an inversion, which with time reversal keeps every level twofold, so no band's spins are split.", "Coordinates of k are in the reciprocal axes of the conventional cell.", "The remaining notes are on the crystal's structure and ground state.", "The gap in r²SCAN is typically 20 to 30% too narrow, by our tests.", "With spin–orbit coupling a gap in r²SCAN is usually too narrow, so it needn't be nearer the real one than the gap without."], "structure": {"cell": {"a": 6.335, "b": 5.948, "c": 7.918, "beta": 113.87}, "sites": [["Rb", "2e", 0.1819, 0.25, 0.4527], ["Pb", "2e", 0.305, 0.25, 0.0185], ["As", "2e", 0.7669, 0.25, 0.7997], ["O", "2e", 0.938, 0.25, 0.6842], ["O", "2e", 0.9451, 0.25, 0.0306], ["O", "4f", 0.4064, 0.5197, 0.2486]], "relaxed_in": "r²SCAN", "starting_structure": "a calculated one from the Alexandria database"}, "values": {"r²SCAN_gap_without_the_coupling_eV": 3.91, "r²SCAN_gap_with_the_coupling_eV": 3.71, "valence_top_at": "near k = (0.5, 0.33, 0)", "conduction_bottom_at": "near k = (0.5, 0.33, −0.5)", "valence_spin_splitting_meV": 0, "valence_spin_splitting_coefficient_α_eV_Å": 0, "conduction_spin_splitting_meV": 0, "conduction_spin_splitting_coefficient_α_eV_Å": 0}, "ground_state": {"method": "r²SCAN", "program": "dft", "energy_above_hull_meV_per_atom": 0, "magnetic_order": "none"}, "notes_on_the_results": {"notes": ["Without the coupling, neither edge is a threefold level that lies clear of the other bands, so no split-off energy is given."]}, "run_times": {"this_property": ["r²SCAN+SOC single point with band energies (14 atoms, 36 k-points, with a search for the band edges over many further k-points): 12 s on 16 vCPUs (Intel Xeon)."]}}